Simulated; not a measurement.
{"formula": "Cs3NiF7", "space_group": "P4/mbm", "property": "large polarons", "method": {"name": "r²SCAN+U (U = 2.4 eV on Ni), by Fröhlich's model and Feynman's solution of it, from the band masses, the Born charges and the vibrations at Γ", "program": "dft", "known_error": "In our tests on six simple semiconductors and halides, the electrons' coupling lay within 20% of the value that follows from measurements in five (listed by Devreese, arXiv:cond-mat/0004497) and was half of it in CuCl (whose measured phonon we took from memory), and holes, edges of d or f bands and compounds of Pb, Bi or Po weren't tested."}, "notes": ["Masses are in electron masses, at the polar phonons' energy from each band edge, and α is the Fröhlich coupling. The model leaves out short-range forces, which can trap a carrier whatever its α.", "The remaining notes are on the crystal's structure and ground state.", "In a compound of low-spin Fe, Co or Ni without moments, the gap in r²SCAN+U can be too wide as well as too narrow."], "caution": "Some of these results are doubtful; see the notes after them.", "values": {"electron_frohlich_coupling": null, "electron_polaron_binding_meV": null, "electron_polaron_mass_m_e": null, "hole_frohlich_coupling": 15.4, "hole_polaron_binding_meV": null, "hole_polaron_mass_m_e": null, "mean_longitudinal_polar_phonon_meV": 22}, "structure": {"cell": {"a": 8.281, "c": 6.197}, "sites": [["Cs", "2a", 0, 0, 0], ["Cs", "4h", 0.1915, 0.6915, 0.5], ["Ni", "2d", 0, 0.5, 0], ["F", "2b", 0, 0, 0.5], ["F", "4g", 0.1519, 0.6519, 0], ["F", "8k", 0.3927, 0.8927, 0.2039]], "relaxed_in": "r²SCAN+U (U = 2.4 eV on Ni)", "starting_structure": "a measured one from the Crystallography Open Database"}, "ground_state": {"method": "r²SCAN+U", "program": "dft", "energy_above_hull_meV_per_atom": 0, "magnetic_order": "none"}, "notes_on_the_results": {"notes": ["ε∞ is 2.53 and ε₀ is 7.27, and 1/ε∞ − 1/ε₀, as a mean over directions, is 0.257. The longitudinal polar modes that screen most lie between 13 and 82 meV. One mean stands for them only roughly.", "Electrons, at Z: their bands are flat in some direction, so they have no mass, and the model doesn't apply.", "Holes, at Γ: the conductivity mass is 3.1, and α uses ⟨√m⟩² = 5.3, over 2 bands. Summed over the polar modes, α is 15.43, and with a mean phonon of 22 meV the length √(ħ/2mω) is 5.7 Å. The polaron is bound by 621 meV, and its mass is 12000. With the band's anisotropy, the coupling is taken to add to the polaron's mass as α = 21.62 would in a round band. The bands' mixing, which is left out, would make the polaron heavier. By direction and band, the masses run from about 0.96 to 34 or more, so one mass stands for them only roughly. The polaron's binding and mass count as no value, since so strongly coupled a carrier may well trap itself and hop, which a large polaron's model doesn't describe.", "With so narrow a calculated gap, ε∞ and a light band's mass can be far off, and the polarons' values with them."]}, "run_times": {"this_property": ["r²SCAN+U DFPT Γ-point phonons, permittivity and Born charges with their ground state (22 atoms, 54 k-points, further k-points of its own for the field's response): 2.5 min on 16 vCPUs (Intel Xeon).", "r²SCAN+U single point with band energies, 2 runs (22 atoms, 96 k-points, bands at 49 k-points): 16 to 28 s each on 16 vCPUs (Intel Xeon).", "Together these used 52 vCPU-minutes."]}}